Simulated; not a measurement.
{"formula": "Sc4PtZn3", "space_group": "Pmmm", "property": "relaxed structure and formation energy", "method": {"name": "r²SCAN", "program": "dft", "known_error": "On alloys and other crystals with few anions or none in our tests, it missed measured formation enthalpies by 0.05 eV per atom and volumes by 1.5% on average. Its competing phases and elements may have used any of our builds. Put on one zero, their energies agreed within 0.13 meV per atom in nine of ten, but about one magnetic run in fifty ended in another state."}, "notes": ["A learned potential took the relaxation's first steps, and DFT finished it. No distortion of lower symmetry was looked for, except any that an order of spins or orbitals brings, so the crystal may be unstable against one.", "The values with spin–orbit coupling rest on a further run, with no atom moved. All the others leave it out.", "The hull is built from a list of measured and predicted phases of these elements, in the same method. Most of those were relaxed by a learned potential and then loosely by DFT, which in a few left the potential's cell as it was.", "In our tests the cohesive energies of 22 transition metals missed by 0.4 eV per atom on average, and a compound carries its elements' errors in proportion.", "The states at the Fermi level are averaged over about 0.1 eV.", "A label such as Sc1 counts that element's sites, in the structure's order.", "The formation energy is relative to hcp Sc (ferromagnetic in r²SCAN, unlike the real metal; the moments lower that metal by about 40 meV per Sc atom), fcc Pt and hcp Zn.", "Our list of phases has no other structure of this formula, so none was compared."], "values": {"formation_energy_eV_per_atom": -0.657, "energy_above_hull_meV_per_atom": 3, "cohesive_energy_eV_per_atom": 3.93, "band_gap_eV": 0.0, "states_at_fermi_level_per_eV_per_atom": 0.57, "unenhanced_sommerfeld_coefficient_mJ_per_K2_per_mol_of_atoms": 1.35, "density_g_per_cm3": 6.52, "volume_Å3_per_atom": 18.19, "magnetic_order": "none", "formation_energy_with_spin_orbit_eV_per_atom": -0.653, "band_gap_with_spin_orbit_eV": 0.0, "states_at_fermi_level_with_spin_orbit_per_eV_per_atom": 0.57, "dimensions_of_bonding": 3, "is_polar": false, "nearest_neighbours_Å": {"Sc–Pt": 2.82, "Sc–Zn": 2.84}, "neighbours": {"Sc1": "4 Pt at 2.87 Å, 4 Zn at 2.90 Å and 6 Sc (4 at 3.25 and 2 at 3.34 Å)", "Sc2": "8 Zn (4 at 2.84 and 4 at 2.87 Å) and 6 Sc (2 at 3.34 and 4 at 3.35 Å)", "Sc3": "2 Pt at 2.82 Å, 6 Zn (4 at 2.87 and 2 at 2.92 Å) and 6 Sc (2 at 3.25, 2 at 3.34 and 2 at 3.35 Å)", "Pt": "8 Sc (4 at 2.82 and 4 at 2.87 Å), 4 Zn at 3.33 Å and 2 Pt at 3.34 Å", "Zn1": "8 Sc (4 at 2.87 and 4 at 2.92 Å) and 6 Zn (4 at 3.27 and 2 at 3.34 Å)", "Zn2": "8 Sc (2 at 2.84, 4 at 2.87 and 2 at 2.90 Å), 4 Zn (2 at 3.27 and 2 at 3.34 Å) and 2 Pt at 3.33 Å"}, "lowest_mixture_of_other_formulas": [{"formula": "Sc3PtZn2", "space_group": "P-3m1", "share_of_atoms": 0.5, "formation_energy_eV_per_atom": -0.74, "structure_is_from": "Alexandria"}, {"formula": "Sc6PtZn5", "space_group": "Cmmm", "share_of_atoms": 0.5, "formation_energy_eV_per_atom": -0.579, "structure_is_from": "Alexandria"}], "energy_above_that_mixture_meV_per_atom": 3}, "structure": {"cell": {"a": 3.339, "b": 4.669, "c": 9.336}, "sites": [["Sc", "1a", 0, 0, 0], ["Sc", "1c", 0, 0, 0.5], ["Sc", "2r", 0, 0.5, 0.2429], ["Pt", "1f", 0.5, 0.5, 0], ["Zn", "1h", 0.5, 0.5, 0.5], ["Zn", "2s", 0.5, 0, 0.2544]], "relaxed_in": "r²SCAN", "before_relaxation": {"source": "a calculated one from the Alexandria database", "space_group": "Pmmm", "cell": {"a": 3.376, "b": 4.683, "c": 9.364}, "sites": [["Sc", "1a", 0, 0, 0], ["Sc", "1c", 0, 0, 0.5], ["Sc", "2r", 0, 0.5, 0.2425], ["Pt", "1f", 0.5, 0.5, 0], ["Zn", "1h", 0.5, 0.5, 0.5], ["Zn", "2s", 0.5, 0, 0.2551]]}}, "notes_on_the_results": {"notes": ["The relaxed crystal is itself among the listed phases, one from Alexandria.", "No lower state came from starting with parallel or opposed spins."]}, "run_times": {"relaxation_and_ground_state": ["The learned potential PET-MAD, first guess at the structure, which DFT may not use (8 atoms): 14 s on 4 vCPUs (Intel Xeon).", "r²SCAN single point, 10 runs (8 atoms): from 9 s (224 k-points, light settings) to 30 s (216 k-points, spin-polarised, light settings) on 4 vCPUs (AMD EPYC), summing to 2.6 min.", "r²SCAN single point, 4 runs (16 atoms, spin-polarised, light settings): from 13 s (120 k-points) to 17 s (112 k-points) on 16 vCPUs (AMD EPYC), summing to 58 s.", "r²SCAN relaxation (8 atoms, 252 k-points, 5 steps): 10 s on 16 vCPUs (AMD EPYC).", "r²SCAN single point with band energies (8 atoms, 288 k-points, bands at 269 k-points): 9 s on 16 vCPUs (AMD EPYC).", "r²SCAN single point with density of states (8 atoms, 150 k-points, 1,200-point k-mesh for the density of states): 12 s on 16 vCPUs (AMD EPYC).", "r²SCAN+SOC single point with density of states (8 atoms, 150 k-points, 1,200-point k-mesh for the density of states): 26 s on 16 vCPUs (AMD EPYC).", "Together these used 42 vCPU-minutes."]}}